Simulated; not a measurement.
{"formula": "Ba2SiSe4", "space_group": "P2_1/m", "property": "point defect", "of": {"defect": "K on Ba's site", "site": ["Ba", "2e", 0.2956, 0.25, 0.5813]}, "method": {"name": "HSE06 supercell at one k-point, with the atoms held where r²SCAN+rVV10 left them after a search in PBEsol, and corrected for its size", "program": "VASP 6.6.1, with our DFT code for the band gap and the permittivities, and pydefect 0.10.1 for the correction", "known_error": "Only two deep acceptors' levels were checked, which were 0.06 and 0.13 eV deeper than measured; it binds localised holes less deeply than our study in r²SCAN, by up to 2 eV in the widest gaps."}, "notes": ["Only the nearest neighbours are listed, so longer bonds may be left out.", "The remaining notes are on the crystal's structure and ground state.", "The gap in r²SCAN+rVV10 is typically 20 to 30% too narrow, by our tests."], "caution": "Some of these results are doubtful; see the notes after them.", "structure": {"cell": {"a": 6.878, "b": 7.03, "c": 9.194, "beta": 109.24}, "sites": [["Ba", "2e", 0.2088, 0.25, 0.0415], ["Ba", "2e", 0.2956, 0.25, 0.5813], ["Si", "2e", 0.8007, 0.25, 0.2148], ["Se", "2e", 0.589, 0.25, 0.3595], ["Se", "2e", 0.6444, 0.25, 0.9534], ["Se", "4f", 0.0112, 0.5052, 0.277]], "relaxed_in": "r²SCAN+rVV10", "starting_structure": "a calculated one from the Materials Project"}, "values": {"host_band_gap_eV": 3.25, "stable_charges": [0, -1], "further_charges_may_be_stable": true, "transition_levels": [{"charges": "0/-1", "above_valence_band_eV": null, "below_conduction_band_eV": null}]}, "ground_state": {"method": "r²SCAN+rVV10", "program": "our DFT code", "energy_above_hull_meV_per_atom": 0, "magnetic_order": "none"}, "notes_on_the_results": {"notes": ["Charges from +1 to −1 were calculated, in a supercell of 56 atoms whose images lie 11.8 Å apart. There, at one mean-value k-point, away from Γ, VASP relaxed nine defect structures with PBEsol, and then, with r²SCAN+rVV10, the best at each charge that the defect held. A relaxation stops, often at its first step in the second functional, once it is predicted to gain under 4 meV more in the first or 8 meV in the second, and that gain is counted. One that runs out of steps may have up to 50 meV left. The size correction (after Kumagai and Oba) uses a static permittivity of 10.3 to 18.2 by axis. Of two sites it is on the one that is lowest at a charge of −1, by 0.20 eV in PBEsol. Its other charges were started only there, and on another site its levels may differ.", "VASP then ran HSE06 on two of the defect's structures and on the perfect cell, with the atoms held. Those are the states that were stable in r²SCAN or might become so, and the hybrid hasn't tested any other charge. The valence-band top is the perfect cell's highest level, moved by r²SCAN's step from its k-point to the true top, and the gap of 3.2 eV is HSE06's by our DFT code.", "As the Fermi level rises through the gap, the defect's charge goes from 0 to −1. (0/−1) isn't settled: at a charge of 0, the study in r²SCAN, with self-interaction taken out, traps its hole, and the hybrid binds it less than that study does, and by under 0.6 eV if at all, on a structure from that study. It isn't known whether the defect can turn positive.", "Counting from the valence-band top, the study from r²SCAN+rVV10's energies, in the same gap, has (0/−1) at 0.68 eV. That study's energy at a charge of 0 isn't plain r²SCAN's, whose self-interaction tends to spread a carrier. The trapped hole's energy is taken from its orbital, as calculated in the same structure without that carrier.", "At a charge of −1, it has 8 Se at 3.29 to 3.72 Å and 1 Si at 3.93 Å, where Ba had 8 Se at 3.31 to 3.61 Å and 1 Si at 3.92 Å.", "With self-interaction taken out, the study in r²SCAN traps a hole 0.68 eV from the valence-band top, at a charge of 0. Methods can differ by half an eV or more on such a carrier, even on one structure.", "These further numbers aren't settled. A state at a charge of 0 isn't counted, since a carrier is bound less than in r²SCAN with its self-interaction taken out. If it is counted, then by HSE06's own states, at 0 and −1, (0/−1) lies 0.33 eV above the valence-band top. The energy of so spread a hole depends on the cell. At its one k-point, the perfect crystal's highest filled level lies 0.04 eV below the valence-band top, and the hole gains up to 0.08 eV by exchange with itself.", "No starting structure put a second hole into the first one's distortion, so a state with two may lie lower than any here, which would deepen its level or add one.", "HSE06 often makes so wide a gap too narrow, by a few tenths of an eV or, in the widest, by over 2 eV, so levels may lie further from one edge or both than is given, and one just inside the true gap may be missed.", "The remaining notes are on the crystal's structure and ground state.", "Learned potentials relaxed some other structures of this formula and put them higher, and DFT didn't calculate them, so one may still be lower."]}, "run_times": {"this_property": ["Our DFT code, r²SCAN single point, 2 runs (14 atoms): 5 s (24 k-points) and 21 s (96 k-points) on 4 vCPUs.", "Our DFT code, r²SCAN single point with band energies, 4 runs (14 atoms): from 14 s (24 k-points, bands at 11 k-points) to 31 s (24 k-points, bands at 75 k-points) on 4 vCPUs, summing to 90 s.", "Our DFT code, HSE06 single point with band energies (14 atoms, 24 k-points, bands at 1 k-point): 2.8 min on 16 vCPUs (AMD EPYC).", "Our DFT code, r²SCAN DFPT Γ-point phonons, permittivity and Born charges with their ground state (14 atoms, 36 k-points, 96-point k-mesh for the density and further k-points of its own for the field's response): 2.9 min on 16 vCPUs (AMD EPYC).", "pydefect, finite-size charge corrections, 18 runs: 2 to 4 s each on 4 vCPUs (AMD EPYC), summing to 47 s.", "Its runs, timed or not, include those on the perfect crystal, and the semilocal search for the defect's structures."]}}